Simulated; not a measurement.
{"formula": "Hf3Rh2Al3", "space_group": "P-62m", "property": "orbital make-up of the electronic states", "method": {"name": "r²SCAN, with Löwdin's projections of the states", "program": "our DFT code", "known_error": "In our tests on 61 crystals, our DFT code and VASP agreed within 0.05 eV on a centre and 1 point on a share nine times in ten, but another choice of orbitals often changes a share by 10 to 60% of itself, and typically moves a centre by 0.1 eV, or by 0.3 for an early metal's d and 0.7 for a metal's p."}, "notes": ["Our DFT code projects the states on free atoms' orbitals, made orthogonal by Löwdin's method, and our own script averages over energy, so counts and shares are approximate.", "A shell's centre is the mean energy of the middle 80% of its filled states, over all its element's atoms, and its marks are the means around their 10% and 90% points. Its count includes its share of the bonds, so a formally empty shell has one too.", "Energies are from the Fermi level, and states are counted down to −12 eV, or −17 for Hf 5d and Al 3p. A shell may have gaps between its marks, so its centre is a mean and needn't be a level. Weight in a distant band can pull a mark far out, and the centre too.", "Densities of states are of both spins, and are converged to about 5%, except beside narrow peaks and in dips. Those at the Fermi level are averaged over about 0.1 eV, so beside a steep edge they take in its tail.", "The rest of the states lies in shells that aren't named, such as most elements' outer s, or in no orbital, as between the atoms. Most metals' empty p shells aren't projected on, so their neighbours' counts and shares take in part of that weight.", "These states are calculated without spin–orbit coupling, which would split Hf 5d."], "values": {"filled_shells": {"Hf 5d": {"electrons_per_atom": 3.0, "centre_eV": -2.69, "lower_mark_eV": -5.3, "upper_mark_eV": -0.4}, "Rh 4d": {"electrons_per_atom": 8.3, "centre_eV": -3.31, "lower_mark_eV": -4.7, "upper_mark_eV": -1.6}, "Al 3p": {"electrons_per_atom": 2.3, "centre_eV": -2.89, "lower_mark_eV": -6.3, "upper_mark_eV": -0.5}}, "states_at_the_fermi_level_per_eV_per_atom": 0.4, "mean_states_per_eV_per_atom_in_ranges_from_the_fermi_level": {"−1.5 to 0 eV": 0.61, "−0.3 to 0 eV": 0.57, "0 to 0.3 eV": 0.36, "0 to 1.5 eV": 0.5}, "shares_at_the_fermi_level_percent": {"Hf 5d": 46, "Al 3p": 24, "Rh 4d": 19, "the rest": 12}, "states_at_the_fermi_level_per_eV_per_atom_of_its_element": {"Hf 5d": 0.48, "Rh 4d": 0.3, "Al 3p": 0.25}}, "structure": {"cell": {"a": 7.121, "c": 3.27}, "sites": [["Hf", "3f", 0.4179, 0, 0], ["Rh", "2d", "1/3", "2/3", 0.5], ["Al", "3g", 0.7711, 0, 0.5]], "relaxed_in": "r²SCAN", "starting_structure": "a calculated one from the Alexandria database"}, "ground_state": {"method": "r²SCAN", "program": "our DFT code", "energy_above_hull_meV_per_atom": 106, "magnetic_order": "none"}, "notes_on_the_results": {"notes": ["Within 1.5 eV of the Fermi level the density of states, per eV and atom and averaged over about 0.1 eV, is highest (0.86) at +1.30 eV. It stays above half of that from +0.53 to +1.48 eV. Within 1.5 eV of the Fermi level it is lowest (0.34) at +0.25 eV."]}, "run_times": {"this_property": ["Our DFT code, r²SCAN single point with density of states (8 atoms, 396 k-points, 2,420-point k-mesh for the density of states): 91 s on 4 vCPUs (Intel Xeon)."]}}